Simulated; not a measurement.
{"formula": "Tl3AtBr2", "space_group": "Immm", "property": "relaxed structure and formation energy", "method": {"name": "r²SCAN+rVV10", "program": "our DFT code", "known_error": "On compounds with a large volume per atom in our tests, it missed measured formation enthalpies by 0.06 eV per atom and volumes by 1.7% on average."}, "notes": ["A learned potential took the relaxation's first steps, and DFT finished it. No distortion of lower symmetry was looked for, except any that an order of spins or orbitals brings, so the crystal may be unstable against one.", "The values with spin–orbit coupling rest on a further run, with no atom moved. All the others leave it out. In our tests on six compounds, our DFT code and VASP differed by 0.01 eV per atom on average in the coupling's effect on the formation energy.", "The hull is built from a list of measured and predicted phases of these elements, in the same method. Most of those were relaxed by a learned potential and then loosely by DFT, which in a few left the potential's cell as it was.", "A label such as Tl1 counts that element's sites, in the structure's order.", "Our list of phases has no other structure of this formula, so none was compared.", "Nearly all the compounds of At from which the hull is built are copies of like elements' compounds, so a missing competing phase is likelier than usual.", "Spin–orbit coupling, left out unless a result names it, is strong in At. In our r²SCAN tests it raised four astatides' formation energies by 0.2 eV per At atom, lowered KAtF₄'s by as much, and narrowed the astatides' gaps by up to 0.9 eV.", "Astatine has no stable isotope, so this crystal is radioactive.", "Without spin–orbit coupling, the gap in r²SCAN+rVV10 of a halide of Tl or Pb is typically about 10% too narrow.", "With spin–orbit coupling a gap in r²SCAN+rVV10 is usually too narrow, so it needn't be nearer the real one than the gap without."], "values": {"formation_energy_eV_per_atom": -0.791, "energy_above_hull_meV_per_atom": 40, "band_gap_eV": 1.9, "gap_is_direct": true, "least_direct_gap_eV": 1.9, "density_g_per_cm3": 7.04, "volume_Å3_per_atom": 38.64, "magnetic_order": "none", "formation_energy_with_spin_orbit_eV_per_atom": -0.69, "band_gap_with_spin_orbit_eV": 1.46, "least_direct_gap_with_spin_orbit_eV": 1.48, "dimensions_of_bonding": 3, "is_polar": false, "nearest_neighbours_Å": {"Tl–Br": 3.27, "Tl–At": 3.4}, "neighbours": {"Tl1": "4 Br at 3.32 Å and 2 At at 3.40 Å [TlBr₄At₂ octahedron]", "Tl2": "4 Br (2 at 3.27 and 2 at 3.41 Å) and 2 At at 3.53 Å [TlBr₄At₂ octahedron, angles 86 to 94°]", "At": "6 Tl (2 at 3.40 and 4 at 3.53 Å)", "Br": "6 Tl (2 at 3.27, 2 at 3.32 and 2 at 3.41 Å)"}, "lowest_mixture_of_other_formulas": [{"formula": "TlBr", "space_group": "Pm-3m", "share_of_atoms": 0.667, "formation_energy_eV_per_atom": -0.954, "structure_is_from": "the Materials Project"}, {"formula": "TlAt", "space_group": "Cmcm", "share_of_atoms": 0.333, "formation_energy_eV_per_atom": -0.584, "structure_is_by_analogy": true}], "energy_above_that_mixture_meV_per_atom": 40}, "structure": {"cell": {"a": 4.795, "b": 6.797, "c": 14.227}, "sites": [["Tl", "2a", 0, 0, 0], ["Tl", "4i", 0, 0, 0.3183], ["At", "2d", 0.5, 0, 0.5], ["Br", "4j", 0.5, 0, 0.1618]], "relaxed_in": "r²SCAN+rVV10", "before_relaxation": {"source": "a guess, made by putting other elements into another crystal's structure, with its cell estimated from like compounds, by learned potentials and a fit to DFT's volumes", "space_group": "Immm", "cell": {"a": 4.839, "b": 6.876, "c": 14.486}, "sites": [["Tl", "2a", 0, 0, 0], ["Tl", "4i", 0, 0, 0.3148], ["At", "2d", 0.5, 0, 0.5], ["Br", "4j", 0.5, 0, 0.1605]]}}, "notes_on_the_results": {"notes": ["Through its 4 Br, Tl1 shares edges with 4 Tl, and corners with 12 Tl (Tl–Br–Tl 93 to 179°). Through its 4 Br, Tl2 shares edges with 5 Tl, and corners with 10 Tl (Tl–Br–Tl 93 to 179°). That count leaves out At.", "The formation energy is relative to hcp Tl, solid At₂ (a calculated form, as the solid has never been made) and solid Br₂.", "No moments survive from a start with parallel spins.", "The band gap is direct, at the zone-boundary point k = (0.5, 0.5, 0). The conduction bands are as low at the zone-boundary point k = (0, 0.5, 0.5), to within 0.01 eV. Here k is in the reciprocal axes of the conventional cell."]}, "run_times": {"relaxation_and_ground_state": ["The learned potential PET-MAD, first guess at the structure, which DFT may not use (6 atoms): 11 s on 4 vCPUs (Intel Xeon).", "Our DFT code, r²SCAN+rVV10 single point, 2 runs (6 atoms): 8 s (24 k-points) and 40 s (48 k-points, spin-polarised) on 4 vCPUs.", "Our DFT code, r²SCAN+rVV10 relaxation (6 atoms, 48 k-points, 14 steps): 2.9 min on 4 vCPUs (Intel Xeon).", "Our DFT code, r²SCAN+rVV10 relaxation (6 atoms, 160 k-points, 6 steps): 35 s on 16 vCPUs (Intel Xeon).", "Our DFT code, r²SCAN+rVV10 single point with band energies, 2 runs (6 atoms, 48 k-points): 13 s (bands at 63 k-points) and 24 s (bands at 62 k-points) on 4 vCPUs.", "Our DFT code, r²SCAN+rVV10+SOC single point with band energies (6 atoms, 24 k-points, bands at 9 k-points): 51 s on 4 vCPUs (Intel Xeon).", "Our DFT code, r²SCAN+rVV10+SOC single point with band energies (6 atoms, 24 k-points, with a search for the band edges over many further k-points): 37 s on 16 vCPUs (AMD EPYC).", "Together these used 41 vCPU-minutes."]}}